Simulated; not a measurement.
{"formula": "Bi4Ta2O11", "space_group": "P-1", "property": "infrared spectrum", "method": {"name": "r²SCAN, from the harmonic vibrations at Γ and the Born charges", "program": "dft", "known_error": "In our tests of r²SCAN on 200 measured infrared and Raman lines of 41 crystals, half of the frequencies were within 1.6% and nine in ten within 7%, soft ones worst, but no intensity was compared with a measurement."}, "notes": ["By symmetry, the optical modes are 51Ag, seen in Raman spectra alone; and 48Au, seen in infrared spectra alone.", "The lines are at their harmonic, transverse frequencies. Stability away from Γ wasn't calculated. Only some are described one by one, mostly the strongest. Intensities are areas, averaged over directions and for a mole of the formula as it's written. A relative one has the largest as 100, and is null where symmetry forbids the line. Only the main shares of the kinetic energy are given. A line with no motion named may still stretch bonds.", "The values leave out spin–orbit coupling.", "The remaining notes are on the crystal's structure and ground state.", "With spin–orbit coupling a gap in r²SCAN is usually too narrow, so it needn't be nearer the real one than the gap without."], "caution": "The crystal's structure or ground state is in some doubt; see the notes after the results.", "values": {"infrared_active_lines": 48, "strongest_line_cm-1": 136, "its_intensity_km_per_mol": 4288, "total_intensity_km_per_mol": 26814, "highest_polar_longitudinal_frequency_cm-1": 871, "lines": [{"frequency_cm-1": 42, "symmetry": "Ag", "relative_intensity": null, "raman_active": true, "kinetic_energy": "Bi 65%, Ta 32%"}, {"frequency_cm-1": 85, "symmetry": "Au", "relative_intensity": 33, "raman_active": false, "kinetic_energy": "Bi 41%, O 39%, Ta 20%"}, {"frequency_cm-1": 136, "symmetry": "Au", "relative_intensity": 100, "raman_active": false, "kinetic_energy": "O 74%, Bi 22%"}, {"frequency_cm-1": 192, "symmetry": "Au", "relative_intensity": 30, "raman_active": false, "kinetic_energy": "O 57%, Ta 36%"}, {"frequency_cm-1": 233, "symmetry": "Au", "relative_intensity": 36, "raman_active": false, "kinetic_energy": "O 86%"}, {"frequency_cm-1": 251, "symmetry": "Au", "relative_intensity": 23, "raman_active": false, "kinetic_energy": "O 75%, Ta 24%"}, {"frequency_cm-1": 496, "symmetry": "Au", "relative_intensity": 23, "raman_active": false, "kinetic_energy": "O 98%", "motion": "stretches Ta–O"}, {"frequency_cm-1": 506, "symmetry": "Au", "relative_intensity": 33, "raman_active": false, "kinetic_energy": "O 96%"}, {"frequency_cm-1": 558, "symmetry": "Au", "relative_intensity": 27, "raman_active": false, "kinetic_energy": "O 100%", "motion": "stretches Ta–O"}, {"frequency_cm-1": 903, "symmetry": "Ag", "relative_intensity": null, "raman_active": true, "kinetic_energy": "O 100%", "motion": "stretches Ta–O"}], "all_absorbing_lines_cm-1": [50, 55, 61, 65, 74, 78, 85, 90, 117, 119, 124, 136, 144, 152, 154, 167, 175, 192, 208, 223, 230, 233, 247, 251, 260, 278, 282, 296, 299, 313, 334, 360, 368, 386, 399, 425, 445, 455, 496, 506, 519, 543, 558, 584, 602, 662, 838, 867], "their_relative_intensities": [0, 1, 1, 1, 4, 3, 33, 5, 11, 22, 6, 100, 5, 9, 11, 6, 6, 30, 5, 8, 15, 36, 12, 23, 11, 7, 11, 9, 2, 15, 3, 2, 9, 3, 1, 18, 16, 4, 23, 33, 18, 10, 27, 10, 0, 22, 20, 1]}, "structure": {"cell": {"a": 6.614, "b": 7.667, "c": 9.943, "alpha": 79.01, "beta": 89.57, "gamma": 89.87}, "sites": [["Bi", "2i", 0.0679, 0.0488, 0.3168], ["Bi", "2i", 0.1093, 0.5459, 0.3316], ["Bi", "2i", 0.249, 0.8733, 0.023], ["Bi", "2i", 0.2646, 0.375, 0.0196], ["Ta", "2i", 0.4105, 0.2025, 0.6907], ["Ta", "2i", 0.4155, 0.7031, 0.6864], ["O", "2i", 0.0409, 0.0874, 0.1048], ["O", "2i", 0.0949, 0.6132, 0.1179], ["O", "2i", 0.1315, 0.2574, 0.6513], ["O", "2i", 0.1315, 0.6566, 0.6732], ["O", "2i", 0.2832, 0.2692, 0.2623], ["O", "2i", 0.2862, 0.8542, 0.2628], ["O", "2i", 0.3428, 0.9464, 0.7131], ["O", "2i", 0.3884, 0.1756, 0.8947], ["O", "2i", 0.4125, 0.6333, 0.9013], ["O", "2i", 0.482, 0.4538, 0.6848], ["O", "2i", 0.494, 0.7825, 0.4998]], "relaxed_in": "r²SCAN", "starting_structure": "a calculated one from the Materials Project"}, "ground_state": {"method": "r²SCAN", "program": "dft", "energy_above_hull_meV_per_atom": 0, "magnetic_order": "none"}, "notes_on_the_results": {"notes": ["The Born charges, as means over directions and each element's atoms, are 4.45 for Bi, 7.97 for Ta and −3.07 for O.", "The remaining notes are on the crystal's structure and ground state.", "The ground state's band edges weren't searched for again with spin–orbit coupling, so its gap with that may be too wide.", "Without spin–orbit coupling, a wide gap in r²SCAN of an oxide of Bi is typically within about 10% of the measured edge of absorption."]}, "run_times": {"this_property": ["r²SCAN DFPT Γ-point phonons, permittivity and Born charges with their ground state (34 atoms, 18 k-points, 6×6×6 k-mesh for the field's response in a reduced basis): 61 min on 16 vCPUs (AMD EPYC)."]}}